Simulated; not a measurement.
{"formula": "TaFe6Al5", "space_group": "P2/m", "property": "electric field gradients and quadrupole couplings", "method": {"name": "r²SCAN", "program": "dft", "known_error": "In our tests on 74 crystals, none a known magnet or with a U, 83 quadrupole couplings lay typically 10% from the measured ones, but small ones can be far off, and in four salts with nearly degenerate d orbitals Fe's Mössbauer splittings were mostly 1.6 to 3 times too large."}, "notes": ["The gradients are for atoms at rest. Vzz is the tensor's principal value of largest size. A coupling is the size of eQVzz/h, for the isotope's tabulated quadrupole moment Q (Stone, IAEA, INDC(NDS)-0833, 2021). A site's number counts its element's sites in the structure's order.", "Spin–orbit coupling is left out, which can move the gradients at and beside Ta. In our tests it moved some heavy elements' by next to nothing, and Bi's in Bi₂Se₃ by over half.", "The gradients are those of the magnetic state, whose order, uneven filling of the orbitals or slight distortion can give a site a gradient or an asymmetry that the structure's symmetry forbids. Where it makes a site's atoms differ, the largest is given. An NQR line leaves out the hyperfine field of that order, which would split it.", "The remaining notes are on the crystal's structure and ground state.", "r²SCAN puts the magnetic metals Cr, Fe and Co too low in energy beside many of their compounds, so one that has been made can seem unstable, most of all where that element is among its competing phases.", "r²SCAN can give a metal moments that are too large, or that the real one lacks, and can choose the wrong order."], "caution": "Some of these results are doubtful; see the notes after them.", "structure": {"cell": {"a": 4.134, "b": 5.887, "c": 6.462, "beta": 106.21}, "sites": [["Ta", "1a", 0, 0, 0], ["Fe", "2j", 0.5, 0.2523, 0], ["Fe", "4o", 0.1412, 0.2531, 0.3493], ["Al", "1b", 0, 0.5, 0], ["Al", "2m", 0.3628, 0, 0.6758], ["Al", "2n", 0.3677, 0.5, 0.6799]], "relaxed_in": "r²SCAN", "starting_structure": "a calculated one from the Alexandria database"}, "values": {"sites": {"Ta": {"Vzz_1e21_V_per_m2": -4.57, "asymmetry": 0.59, "isotope": "181Ta", "quadrupole_coupling_size_MHz": 350, "highest_NQR_line_MHz": 72.3}, "Fe1": {"Vzz_1e21_V_per_m2": -0.9, "asymmetry": 0.55}, "Fe2": {"Vzz_1e21_V_per_m2": -1.96, "asymmetry": 0.53}, "Al1": {"Vzz_1e21_V_per_m2": -1.43, "asymmetry": 0.98, "isotope": "27Al", "quadrupole_coupling_size_MHz": 5.09, "highest_NQR_line_MHz": 1.35}, "Al2": {"Vzz_1e21_V_per_m2": -0.44, "asymmetry": 0.68, "Vzz_axis": "at 43° to its shortest bond (to Fe)", "isotope": "27Al", "quadrupole_coupling_size_MHz": 1.57, "highest_NQR_line_MHz": 0.438}, "Al3": {"Vzz_1e21_V_per_m2": -0.43, "asymmetry": 0.79, "Vzz_axis": "at 39° to its shortest bond (to Fe)", "isotope": "27Al", "quadrupole_coupling_size_MHz": 1.52, "highest_NQR_line_MHz": 0.416}}}, "ground_state": {"method": "r²SCAN", "program": "dft", "energy_above_hull_meV_per_atom": 72, "magnetic_order": "antiferromagnetic"}, "notes_on_the_results": {"notes": ["By Löwdin's projections, Al1's p orbital along the axis of Vzz holds 0.96 electrons, and the two across it 0.80 each on average; Al2's p orbital along the axis of Vzz holds 0.86 electrons, and the two across it 0.84 each on average; Al3's p orbital along the axis of Vzz holds 0.84 electrons, and the two across it 0.83 each on average. These counts move charge from anions to cations, so they compare only between sites with like neighbours, and to about 0.03 electron. In our tests an imbalance of under 0.2 electron followed the gradient poorly.", "At Ta, Fe1 and Fe2, a coarser mesh of k-points may change the gradient by up to a quarter, or by 0.04 × 10²¹ V/m² where it is small.", "Where the asymmetry is near 1, Vzz's sign and axis say little.", "The remaining notes are on the crystal's structure and ground state.", "The crystal's relaxation began in space group Cmmm with 12 atoms in the primitive cell, and didn't keep that symmetry."]}, "run_times": {"this_property": ["r²SCAN single point with electric field gradients, 2 runs (24 atoms, spin-polarised): 63 s (288 k-points) and 2.4 min (640 k-points) on 16 vCPUs (AMD EPYC).", "r²SCAN single point (24 atoms, 288 k-points, spin-polarised): 81 s on 16 vCPUs (AMD EPYC).", "Together these used 77 vCPU-minutes."]}}